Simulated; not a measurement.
{"formula": "CrMn3Co4", "space_group": "I4/mmm", "property": "magnetic ground state among collinear orders", "method": {"name": "r²SCAN", "program": "dft", "known_error": "On metals of V to Ni other than oxides and halides in our tests, it told rightly whether a magnet has a net moment or is an antiferromagnet in 82 of 96, made strong magnets' net moments 14% too large on average, and gave moments to 13 of 22 that have no magnetic order. Its competing phases and elements may have used any of our builds. Put on one zero, their energies agreed within 0.13 meV per atom in nine of ten, but about one magnetic run in fifty ended in another state."}, "notes": ["The moments are spins alone, and a site's is that within a sphere whose radius is about 0.4 of its atom's shortest bond.", "A label such as Mn1 counts that element's sites, in the structure's order.", "Moments that are too large can reverse the polarisation's sign, as they do in iron.", "r²SCAN puts the magnetic metals Cr, Fe and Co too low in energy beside many of their compounds, so one that has been made can seem unstable, most of all where that element is among its competing phases.", "In our tests r²SCAN made most magnetic metals' net moments too large, a few by over half. A weak moment can be several times too large, and even a large one may not be real.", "r²SCAN's large moments on Mn made several metals' volumes over 5% too large in our tests."], "caution": "Some of these results are doubtful; see the notes after them.", "structure": {"cell": {"a": 4.043, "c": 11.613}, "sites": [["Cr", "2a", 0, 0, 0], ["Mn", "2b", 0, 0, 0.5], ["Mn", "4e", 0, 0, 0.2512], ["Co", "8g", 0, 0.5, 0.1233]], "relaxed_in": "r²SCAN", "starting_structure": "a calculated one from the Alexandria database"}, "values": {"magnetic_order": "ferrimagnetic", "kind_of_order_is_decided_in_this_method": true, "net_moment_μB_per_formula_unit": 12.9, "magnetisation_T": 1.58, "site_moments_μB": {"Cr": -2.45, "Mn1": 3.17, "Mn2": 3.33, "Co": 1.55}, "spin_polarisation_at_fermi_level_percent": -41, "list_of_orders": [{"order": "the ground state's order (spins opposed in all of the Co–Cr pairs at 2.48 Å, none of the Co–Mn1 pairs at 2.48 Å and none of the Co–Mn2 pairs at 2.49 Å)", "energy_meV_per_magnetic_atom": -14.0}, {"order": "parallel spins (0.7 μB on Cr)", "energy_meV_per_magnetic_atom": 0}, {"order": "spins opposed in none of the Co–Cr pairs at 2.48 Å, all of the Co–Mn1 pairs at 2.48 Å and none of the Co–Mn2 pairs at 2.49 Å", "energy_meV_per_magnetic_atom": 93}]}, "ground_state": {"method": "r²SCAN", "program": "dft", "energy_above_hull_meV_per_atom": 95}, "notes_on_the_results": {"notes": ["By their coarse meshes of k-points, the list's energies can be several meV off.", "The polarisation is averaged over about 0.1 eV, and is negative since it favours the minority spin.", "Spins are opposed in all of the Co–Cr pairs at 2.48 Å and in none of the Co–Mn1 pairs at 2.48 Å.", "This is the lowest state found from 69 collinear starts. The list's distances and energies, per Cr or Mn or Co atom, are from rougher runs with fewer k-points, on one structure close to the final one. With the two compared states relaxed and with the full k-points, this state lies 4.7 meV per Cr or Mn or Co atom below parallel spins. The list leaves out further states, from +146 up."]}}